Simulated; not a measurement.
{"material": "amorphous La₅₀Bi₃₉Hf₁₁ oxide", "nominal_atomic_percent": {"Bi": 15.26, "Hf": 4.31, "La": 19.57, "O": 60.86}, "how_its_cells_were_made": "The learned potential PET-MAD-S 1.6 cooled 6 melts of about 98 atoms (starting temperature 4100 to 4400 K) at 89 to 280 K/ps, with its pressure corrected to DFT's, to 45% of their starting temperature, and then to 300 K in a few ps. VASP, in r²SCAN+rVV10 without spin, then relaxed each glass's atoms and volume at 0 K. Springs kept the hot anions from pairing. So fast a quench leaves more disorder than a real glass has, and the composition may really crystallise or unmix.", "cell": "Number 4 of 6. One cell's values scatter about the glass's.", "atoms_in_the_cell": {"Bi": 15, "Hf": 4, "La": 19, "O": 59}, "structure": {"method": "A learned potential's quench, last relaxed in r²SCAN+rVV10 by our DFT code.", "cubic_cell_side_angstrom": 11.802, "positions_angstrom": {"Bi": [[1.14, 1.83, 2.14], [0.62, 11.3, 10.75], [0.69, 9.77, 4.86], [9.31, 8.16, 2.85], [0.7, 5.49, 8.93], [7.65, 5.06, 0.77], [6.9, 1.24, 1.69], [6.25, 10.21, 3.68], [11.27, 5.14, 1.48], [2.45, 7.89, 2.68], [5.75, 3.31, 4.07], [5.08, 5.16, 9.87], [0.37, 0.95, 6.23], [8.74, 10.26, 9.61], [3.05, 8.41, 10.16]], "Hf": [[6.73, 4.69, 6.94], [9.64, 2.3, 7.79], [11.5, 8.3, 0.18], [3.9, 11.45, 0.7]], "La": [[0.07, 8.73, 8.13], [6.16, 1.9, 10.11], [9.26, 6.77, 9.77], [6.01, 8.59, 0.33], [10.03, 11.75, 2.28], [3.44, 0.72, 4.38], [3.5, 11.33, 8.04], [1.49, 2.69, 10.53], [9.64, 2.61, 11.23], [9.49, 6.65, 5.94], [0.83, 4.44, 4.9], [6.65, 0.91, 6.75], [9.17, 10.31, 5.81], [3.42, 3.17, 7.34], [9.34, 3.38, 4.3], [3.57, 4.84, 1.82], [6.41, 8.41, 7.41], [6.16, 6.83, 4.0], [3.19, 6.95, 6.63]], "O": [[1.85, 2.33, 5.38], [5.04, 1.2, 0.25], [1.12, 9.79, 0.22], [11.47, 1.28, 0.73], [9.27, 0.54, 7.07], [4.38, 1.23, 6.46], [10.88, 6.36, 7.87], [3.18, 4.27, 9.78], [8.06, 3.13, 6.7], [4.73, 6.97, 10.84], [8.4, 10.26, 3.42], [5.92, 10.73, 1.59], [2.41, 5.93, 3.58], [1.68, 10.17, 9.24], [1.93, 7.14, 8.62], [5.76, 3.29, 8.15], [11.66, 7.21, 10.27], [7.82, 6.16, 7.78], [8.57, 4.84, 10.65], [2.45, 1.55, 8.68], [10.6, 5.39, 4.4], [11.45, 4.18, 11.44], [8.33, 2.01, 9.33], [9.21, 8.96, 7.97], [5.68, 0.17, 8.76], [4.98, 7.9, 5.61], [10.54, 8.62, 4.8], [3.84, 2.97, 3.31], [10.82, 2.99, 6.16], [11.41, 0.25, 4.31], [7.62, 8.61, 10.28], [7.19, 7.94, 2.17], [11.64, 3.2, 3.01], [8.45, 0.53, 0.45], [1.35, 8.21, 6.13], [7.77, 8.06, 5.3], [4.31, 7.33, 1.97], [10.54, 9.57, 10.46], [4.26, 9.94, 11.28], [10.0, 6.91, 0.68], [1.17, 7.19, 1.15], [5.11, 5.93, 7.95], [4.15, 8.87, 8.37], [10.51, 9.44, 1.66], [9.28, 4.22, 1.76], [11.46, 10.44, 6.61], [8.63, 1.51, 3.21], [2.02, 3.39, 1.0], [7.15, 3.06, 0.33], [7.61, 5.17, 5.07], [6.9, 10.45, 6.49], [5.91, 0.37, 4.28], [3.24, 11.15, 2.51], [2.32, 0.57, 11.58], [5.85, 4.8, 2.59], [5.03, 4.57, 5.63], [2.18, 11.24, 5.9], [11.06, 2.42, 9.24], [1.8, 4.93, 6.98]]}}, "density": {"method": "The volume that VASP's r²SCAN+rVV10 gave after the learned potential's quench.", "known_error": "It was 4% from the measured density (root mean square) in 45 oxide glasses and dense films.", "g_per_cm3": 7.51}, "thermal_conductivity": {"method": "Calculated by the harmonic theory of Allen and Feldman, in r²SCAN+rVV10 without spin, by our plane-wave PAW DFT code. That relaxed the cell's atoms again at its volume, to 0.003 eV/Å, and found its force constants by perturbation theory, at 500 eV and Γ. They were interpolated to 4×4×4 wavevectors, with the long-ranged forces of the Born charges. A mode's diffusivity sums its couplings to the others by the heat flux, and we gave that sum's delta function a Gaussian's standard deviation of 0.79 meV, which is four spacings of the lower half of the modes. The modes have Bose–Einstein statistics, and the structure is frozen at every temperature. Anharmonicity, the long free paths of sound waves, any electrons' heat and a film's interfaces are left out.", "known_error": "It usually reads low, and it failed its check on films. For about 55 bulk oxide glasses at room temperature, it gave a median 0.8 of the measured value, and 0.65 to 1.1 for eight in ten. About a quarter of those were measured as diffusivities, which we multiplied by our own heat capacities. For 19 oxide and nitride films the median was 0.8 too, but that range was 0.5 to 1.6, and it predicted the changes between one laboratory's films no better than assuming none. In–Zn and In–Ga–Zn oxides read 0.45 to 0.75, and no oxide of Hf or Zr could be checked. Other temperatures are nearly unchecked, and the cold values can be much lower still, as Si₃N₄'s was at 100 K.", "cautions": ["Some of these results are doubtful; see the notes after them."], "at_300_k_w_per_m_k": 0.631, "along_x_y_and_z_at_300_k_w_per_m_k": [0.653, 0.635, 0.605], "by_temperature_w_per_m_k": {"100 K": 0.357, "150 K": 0.469, "200 K": 0.545, "250 K": 0.596, "300 K": 0.631, "400 K": 0.672, "500 K": 0.693, "600 K": 0.706}, "notes_on_the_results": {"cautions": ["In this cell, some interpolated modes away from Γ are imaginary, and are left out."]}}, "dielectric_response": {"method": "Perturbation theory in r²SCAN+rVV10 by our DFT code, on a shifted 2×2×2 mesh, with the ions' part from the harmonic modes at Γ. One soft mode can dominate that part in a cell.", "known_error": "These weren't themselves checked against measurements. In 356 oxide cells both constants were a median 2% above those of a method in VASP, whose static constant erred by about 25% against measured oxides. That one was 1.6 to 1.8 times too high for five of nine films with much La or Zr, and only 0.4 to 0.6 of the four highest measured constants, those of Nb₂O₅, SrTa₂O₆, LaLuO₃ and a bismuth borate.", "electronic_dielectric_constant": 4.71, "static_dielectric_constant": 26.2, "mean_born_charges_e": {"Bi": 3.68, "Hf": 4.85, "La": 4.21, "O": -2.62}}, "notes_on_the_results": {"remarks": ["1 of the 6 melts showed Bragg peaks at first, and ended amorphous only when cooled again, faster."]}, "run_times": ["r²SCAN+rVV10 relaxation, perturbation theory with a field and Allen–Feldman sums in our DFT code (97 atoms): 845 s on 16 vCPUs (AMD EPYC)."]}